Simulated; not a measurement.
{"material": "amorphous SiO₂/largely crystalline HfO₂ with an oxide layer of 75% Gd and 25% Th", "family": "dipole layers between amorphous silica and largely crystalline hafnia", "design": {"dopant": "Gd", "codopant": "Th", "share": 25}, "added_cations_1e14_per_cm2": {"Gd": 5.44, "Th": 1.81}, "method": "Learned potentials made this structure. NEP89 quenched the two films, and PET-MAD relaxed them, and then, with every mass set to 25 u, melted the middle of the stack at 5000 K, held it at 3200 K for 4.5 ps, cooled it to 1400 K in 9 ps and then to 100 K, and relaxed it. r²SCAN in VASP at 420 eV (PAW, Γ point, dipole correction) then relaxed it for up to 12 steps, towards 0.12 eV/Å. Atoms tagged 0 stayed where the potentials put them, and those tagged 2 moved as one body. A threshold shift is the vacuum step of a blank, which is the same stack with a layer of HfO₂, less this stack's. The learned potential is poor for open 4f shells, so it melted Y in place of Gd, and only the DFT relaxation tells the two apart. There Gd is trivalent, with its 4f electrons held in the core, so their levels are left out of the gap. Our DFT code has no PAW file of Eu, Gd or Yb with 4f in the core, so VASP calculated these cells. The undoped ones are our DFT code's.", "check_against_measurements": "This method missed its check: for six elements, differences between mean shifts were 0.32 V off, where 0.25 was allowed and predicting no change gives 0.44. That supports a large change's direction, and not its size. The other quantities are unchecked. Measured with Gd alone, in other stacks: about −0.35 V from a cap of unknown dose, though +0.11 V without the gate's silicon overlayer (Caraveo-Frescas et al., Applied Physics Letters, 2012). No measured shift was compared for Th.", "limits": "There is no silicon channel, gate metal or fixed charge, and the layer was put at the interface by hand. The potentials have no explicit long-range electrostatics. PET-MAD's energies favour large dipoles more than r²SCAN's do, so it probably exaggerates differences between layers. The slab's free faces can set its gap. The melt's height is fixed by an assumed volume for each oxide, which the added thickness mostly repeats.", "note": "This is one small glass. Its step scatters from glass to glass by 0.6 to 1.2 V, depending on the layer, so only the mean of many is a prediction. A state's shares are of its weight inside VASP's PAW spheres, and another division would give other shares.", "zero_of_the_shifts": "The blank only adds HfO₂ to HfO₂, which should shift nothing, yet its vacuum step lies 0.26 ± 0.05 V from that of the stack with no layer, for an unknown cause. So the zero of these shifts is unsure by about that much, and those from the blank were mostly more negative than the measured ones.", "threshold_shift_of_all_cells_V": {"mean": -0.355, "standard_error": 0.073, "cells": 128, "mean_from_the_stack_with_no_layer": -0.09}, "r2SCAN": {"vacuum_step_hafnia_less_silica_eV": -1.05, "slab_gap_eV": 4.206, "highest_filled_state_shares": {"O": 0.93, "Si": 0.0, "Hf": 0.07, "Th": 0.0, "Gd": 0.0}, "lowest_empty_state_shares": {"O": 0.14, "Si": 0.0, "Hf": 0.81, "Th": 0.03, "Gd": 0.02}, "threshold_shift_V": -0.333, "largest_force_left_eV_per_angstrom": 0.113, "dopants": {"Gd": {"effective_coordination_number": 5.3, "oxygen_bond_angstrom": 2.286, "share_of_its_oxygens_on_Si": 0.61, "share_of_its_oxygens_on_Hf": 0.48}, "Th": {"effective_coordination_number": 5.77, "oxygen_bond_angstrom": 2.338, "share_of_its_oxygens_on_Si": 0.36, "share_of_its_oxygens_on_Hf": 0.55}}, "Si_O_Si_bridges": 40, "oxygens_on_one_Si": 17, "O_O_bonds": 0}, "structure_from_the_learned_potentials": {"cell_angstrom": [10.5, 10.5, 29.0], "elements": "O O O O O O O O Si O Si O O O Si O Si O O Si O Si O O Si Si Si O O O Si O O O Si O Si O O O Si O O O O O O O O Si Si Si Si O Si O O O O Si O O Si O Si O Si O O O Si Si Hf O O Hf Hf O O O O Hf O O O O O Hf O Hf O O O O Hf O O Hf O Hf O Hf O O O O O O Hf O O O O Hf Hf Hf O Hf O O Hf O O O Hf O Hf O O O Hf Hf O O Hf O Hf O O O Hf O Hf O Th Th O Gd O O O Gd O O O O Gd O Gd Gd O O Gd O O", "tags": "001010101101101100101000000111100101010101101000101000101111001110101011212122221212212111121121211212122211222212112122112122122122112111121211111111111111111111111", "positions_angstrom": [[5.346, 7.885, 5.432], [6.791, 5.822, 5.833], [8.841, 10.116, 10.105], [0.037, 2.566, 6.648], [8.945, 5.771, 13.671], [3.437, 4.273, 8.067], [6.167, 8.294, 14.971], [1.665, 0.792, 5.68], [4.299, 9.5, 11.302], [7.705, 1.962, 10.269], [1.586, 2.216, 6.442], [5.188, 5.548, 11.401], [0.466, 8.866, 10.976], [2.336, 8.826, 7.178], [8.518, 0.984, 9.258], [1.713, 3.396, 9.877], [7.77, 0.373, 6.28], [4.191, 5.452, 5.808], [10.25, 10.482, 12.698], [1.474, 7.513, 7.655], [8.747, 8.095, 15.404], [8.383, 5.905, 6.102], [7.542, 0.557, 7.876], [5.347, 9.317, 7.628], [9.937, 8.491, 5.892], [5.214, 8.133, 8.743], [2.143, 9.734, 5.817], [9.951, 6.549, 11.026], [5.083, 0.416, 11.011], [6.37, 7.586, 9.806], [0.083, 2.994, 10.161], [5.153, 6.782, 7.828], [8.458, 3.424, 7.967], [9.834, 4.387, 9.705], [2.932, 2.97, 8.882], [5.036, 8.608, 12.5], [5.375, 6.476, 6.23], [7.511, 6.344, 11.925], [8.534, 5.994, 7.727], [2.075, 6.816, 11.645], [9.028, 3.075, 6.469], [0.058, 2.681, 11.708], [2.983, 5.162, 13.911], [8.937, 9.77, 5.981], [8.592, 8.528, 12.262], [9.098, 7.178, 5.355], [3.725, 9.862, 5.376], [1.899, 6.135, 6.875], [10.017, 1.725, 9.226], [8.52, 4.809, 8.837], [9.565, 9.633, 11.476], [2.922, 4.879, 6.636], [5.168, 9.394, 6.0], [10.449, 7.977, 7.346], [4.954, 8.989, 14.117], [0.84, 8.941, 5.113], [7.202, 5.054, 9.725], [3.531, 2.527, 12.202], [4.155, 8.685, 9.872], [9.102, 6.889, 12.4], [6.382, 10.398, 5.567], [2.355, 1.893, 7.828], [0.871, 7.294, 10.701], [4.227, 2.523, 9.718], [7.484, 2.042, 11.892], [8.192, 1.866, 5.772], [4.67, 1.975, 11.18], [2.261, 3.598, 5.844], [1.475, 7.133, 9.206], [8.988, 4.465, 5.617], [2.146, 4.311, 14.995], [6.492, 6.193, 10.656], [3.755, 2.418, 23.462], [1.634, 2.942, 14.274], [2.466, 4.172, 23.832], [7.27, 7.352, 16.565], [1.089, 4.17, 22.362], [10.467, 9.421, 22.066], [7.747, 5.914, 21.872], [7.741, 9.416, 21.871], [7.746, 0.624, 12.549], [3.751, 9.418, 23.463], [1.162, 7.96, 19.847], [5.22, 5.92, 22.064], [4.905, 7.669, 23.883], [6.173, 6.22, 17.934], [2.493, 9.419, 21.88], [10.17, 6.644, 15.087], [5.347, 0.075, 14.186], [10.151, 4.286, 17.475], [8.761, 8.132, 18.206], [7.711, 7.667, 23.824], [6.004, 2.324, 17.95], [9.141, 5.98, 16.783], [1.088, 7.672, 22.364], [1.062, 7.902, 16.118], [2.46, 0.669, 23.834], [2.704, 9.352, 19.79], [6.445, 7.722, 20.284], [3.757, 5.918, 23.46], [3.467, 8.676, 14.726], [6.34, 4.17, 22.357], [6.379, 9.423, 17.706], [10.152, 7.671, 23.887], [4.907, 4.169, 23.885], [2.463, 7.672, 23.835], [3.625, 0.845, 19.44], [8.727, 3.716, 18.696], [9.0, 9.418, 23.455], [2.497, 5.922, 21.879], [10.469, 2.421, 22.066], [5.216, 9.421, 22.067], [1.517, 4.1, 20.268], [9.002, 2.42, 23.456], [5.103, 0.398, 18.064], [2.426, 9.591, 16.308], [4.903, 0.67, 23.887], [2.084, 2.179, 19.696], [7.71, 0.672, 23.82], [10.15, 0.67, 23.884], [0.15, 7.853, 17.977], [8.636, 0.952, 18.638], [7.713, 4.172, 23.833], [1.764, 0.246, 14.815], [6.333, 0.671, 22.355], [7.744, 2.428, 21.872], [9.961, 1.088, 17.188], [10.472, 5.922, 22.071], [10.154, 4.168, 23.886], [1.24, 0.512, 20.271], [1.086, 0.67, 22.362], [9.001, 5.918, 23.458], [6.382, 0.713, 20.092], [0.791, 9.922, 17.658], [6.336, 7.67, 22.354], [3.708, 7.424, 19.995], [2.293, 5.902, 19.702], [6.643, 5.658, 15.514], [0.888, 2.458, 18.126], [2.495, 2.417, 21.88], [5.434, 6.113, 19.753], [5.217, 2.421, 22.066], [7.365, 2.532, 19.532], [3.538, 9.204, 17.988], [5.326, 4.268, 16.777], [3.766, 1.784, 14.433], [2.923, 9.999, 11.924], [1.541, 9.118, 13.19], [9.781, 2.866, 16.138], [5.53, 3.265, 14.794], [0.049, 7.495, 13.321], [7.854, 9.796, 14.216], [0.848, 5.921, 18.301], [5.966, 2.686, 11.889], [3.846, 5.025, 18.843], [0.878, 5.059, 15.668], [3.131, 4.931, 11.826], [9.191, 0.474, 15.449], [10.144, 2.024, 13.754], [7.664, 9.448, 19.556], [6.28, 4.216, 20.191], [3.221, 3.756, 16.113], [6.866, 4.723, 13.497], [8.212, 3.107, 12.902], [3.868, 0.734, 16.498]]}, "structure_after_r2SCAN": {"cell_angstrom": [10.5, 10.5, 29.0], "elements": "O O O O O O O O Si O Si O O O Si O Si O O Si O Si O O Si Si Si O O O Si O O O Si O Si O O O Si O O O O O O O O Si Si Si Si O Si O O O O Si O O Si O Si O Si O O O Si Si Hf O O Hf Hf O O O O Hf O O O O O Hf O Hf O O O O Hf O O Hf O Hf O Hf O O O O O O Hf O O O O Hf Hf Hf O Hf O O Hf O O O Hf O Hf O O O Hf Hf O O Hf O Hf O O O Hf O Hf O Th Th O Gd O O O Gd O O O O Gd O Gd Gd O O Gd O O", "tags": "001010101101101100101000000111100101010101101000101000101111001110101011212122221212212111121121211212122211222212112122112122122122112111121211111111111111111111111", "positions_angstrom": [[5.346, 7.885, 5.432], [6.791, 5.822, 5.833], [8.737, 10.142, 10.077], [0.037, 2.566, 6.648], [8.764, 5.755, 13.585], [3.437, 4.273, 8.067], [5.939, 8.197, 14.906], [1.665, 0.792, 5.68], [4.171, 9.491, 11.258], [7.673, 2.011, 10.207], [1.586, 2.216, 6.442], [5.054, 5.53, 11.256], [0.312, 8.848, 10.889], [2.336, 8.826, 7.178], [8.491, 1.007, 9.226], [1.707, 3.388, 9.878], [7.77, 0.373, 6.28], [4.191, 5.452, 5.808], [10.147, 10.42, 12.656], [1.474, 7.513, 7.655], [8.523, 8.071, 15.282], [8.383, 5.905, 6.102], [7.542, 0.557, 7.876], [5.347, 9.317, 7.628], [9.937, 8.491, 5.892], [5.214, 8.133, 8.743], [2.143, 9.734, 5.817], [9.776, 6.55, 10.932], [5.025, 0.382, 11.034], [6.367, 7.601, 9.784], [0.068, 2.968, 10.122], [5.153, 6.782, 7.828], [8.458, 3.424, 7.967], [9.855, 4.381, 9.672], [2.932, 2.97, 8.882], [4.812, 8.552, 12.474], [5.375, 6.476, 6.23], [7.341, 6.358, 11.884], [8.534, 5.994, 7.727], [1.904, 6.852, 11.643], [9.028, 3.075, 6.469], [-0.017, 2.627, 11.653], [2.736, 5.18, 13.859], [8.937, 9.77, 5.981], [8.421, 8.528, 12.189], [9.098, 7.178, 5.355], [3.725, 9.862, 5.376], [1.899, 6.135, 6.875], [10.005, 1.707, 9.178], [8.52, 4.809, 8.837], [9.429, 9.615, 11.437], [2.922, 4.879, 6.636], [5.168, 9.394, 6.0], [10.449, 7.977, 7.346], [4.75, 8.946, 14.088], [0.84, 8.941, 5.113], [7.183, 5.043, 9.703], [3.438, 2.512, 12.121], [4.11, 8.662, 9.834], [8.925, 6.882, 12.324], [6.382, 10.398, 5.567], [2.355, 1.893, 7.828], [0.718, 7.28, 10.644], [4.23, 2.467, 9.667], [7.424, 2.078, 11.814], [8.192, 1.866, 5.772], [4.605, 1.947, 11.15], [2.261, 3.598, 5.844], [1.426, 7.101, 9.198], [8.988, 4.465, 5.617], [1.874, 4.3, 14.909], [6.397, 6.173, 10.582], [3.171, 2.567, 23.22], [1.409, 2.934, 14.162], [1.882, 4.32, 23.59], [7.053, 7.205, 16.405], [0.506, 4.319, 22.12], [9.884, 9.57, 21.824], [7.164, 6.063, 21.63], [7.158, 9.564, 21.629], [7.719, 0.683, 12.511], [3.168, 9.567, 23.221], [0.631, 8.02, 19.711], [4.637, 6.068, 21.823], [4.322, 7.818, 23.642], [5.659, 6.361, 17.693], [1.91, 9.568, 21.638], [9.948, 6.649, 14.975], [5.171, 0.024, 14.136], [9.79, 4.315, 17.381], [8.339, 8.12, 18.03], [7.128, 7.816, 23.582], [5.642, 2.412, 17.809], [8.831, 5.986, 16.622], [0.505, 7.82, 22.122], [0.774, 7.978, 15.998], [1.877, 0.818, 23.592], [1.994, 9.626, 19.512], [5.912, 7.856, 20.066], [3.174, 6.067, 23.218], [3.266, 8.673, 14.716], [5.757, 4.319, 22.115], [5.981, 9.68, 17.581], [9.568, 7.82, 23.646], [4.324, 4.318, 23.643], [1.88, 7.82, 23.594], [3.094, 1.014, 19.313], [8.337, 3.835, 18.591], [8.416, 9.567, 23.213], [1.914, 6.071, 21.637], [9.886, 2.57, 21.824], [4.632, 9.57, 21.825], [0.892, 4.244, 20.046], [8.418, 2.569, 23.214], [4.689, 0.532, 18.037], [2.172, 9.614, 16.227], [4.32, 0.819, 23.645], [1.647, 2.392, 19.538], [7.127, 0.82, 23.578], [9.567, 0.819, 23.642], [-0.261, 7.898, 17.811], [8.259, 1.075, 18.54], [7.13, 4.321, 23.591], [1.532, 0.236, 14.723], [5.75, 0.82, 22.113], [7.16, 2.577, 21.63], [9.604, 1.187, 17.131], [9.889, 6.071, 21.829], [9.571, 4.317, 23.644], [0.68, 0.751, 20.043], [0.503, 0.819, 22.12], [8.418, 6.067, 23.216], [5.885, 0.859, 19.915], [0.599, 9.905, 17.73], [5.752, 7.819, 22.112], [3.213, 7.456, 19.724], [1.836, 6.002, 19.514], [6.464, 5.545, 15.41], [0.517, 2.566, 17.91], [1.912, 2.566, 21.638], [4.91, 6.264, 19.519], [4.634, 2.57, 21.825], [6.943, 2.669, 19.399], [3.203, 9.35, 17.962], [4.996, 4.29, 16.649], [3.509, 1.742, 14.333], [2.778, 10.03, 11.808], [1.424, 9.048, 13.108], [9.313, 2.895, 16.067], [5.223, 3.238, 14.686], [-0.138, 7.463, 13.221], [7.603, 9.794, 14.184], [0.452, 6.022, 18.069], [5.899, 2.689, 11.822], [3.36, 4.989, 18.76], [0.583, 5.029, 15.559], [2.972, 4.946, 11.751], [9.009, 0.407, 15.438], [9.952, 1.952, 13.686], [7.255, 9.543, 19.352], [5.809, 4.337, 19.96], [2.904, 3.739, 16.048], [6.664, 4.674, 13.383], [8.13, 3.156, 12.812], [3.527, 0.783, 16.388]]}, "run_times": ["melt and quench of 2 cells with the learned potential PET-MAD, 64 runs (165 atoms): 2,091 to 6,829 s each on 4 vCPUs (AMD EPYC, Intel Xeon).", "r²SCAN relaxation in VASP, 128 runs (165 atoms): 1,042 to 4,880 s each on 16 vCPUs (AMD EPYC, Intel Xeon).", "HSE06 single point in VASP, 4 runs (165 atoms): 1,781 to 2,546 s each on 16 vCPUs (AMD EPYC)."]}